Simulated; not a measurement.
{"formula": "Co3Ir5", "space_group": "Cmmm", "property": "electric field gradients and quadrupole couplings", "method": {"name": "r²SCAN", "program": "dft", "known_error": "These runs use the DFT code's usual PAW data, as the ground state did."}, "notes": ["The gradients are for atoms at rest. Vzz is the tensor's principal value of largest size. A coupling is the size of eQVzz/h, for the isotope's tabulated quadrupole moment Q (Stone, IAEA, INDC(NDS)-0833, 2021). A site's number counts its element's sites in the structure's order.", "Spin–orbit coupling is left out, which can move the gradients at and beside Ir. In our tests it moved some heavy elements' by next to nothing, and Bi's in Bi₂Se₃ by over half.", "The gradients are those of the magnetic state, whose order, uneven filling of the orbitals or slight distortion can give a site a gradient or an asymmetry that the structure's symmetry forbids. Where it makes a site's atoms differ, the largest is given. An NQR line leaves out the hyperfine field of that order, which would split it.", "The remaining notes are on the crystal's structure and ground state.", "r²SCAN puts the magnetic metals Cr, Fe and Co too low in energy beside many of their compounds, so one that has been made can seem unstable, most of all where that element is among its competing phases.", "r²SCAN can give a metal moments that are too large, or that the real one lacks, and can choose the wrong order."], "caution": "Some of these results are doubtful; see the notes after them.", "values": {"sites": {"Co1": {"Vzz_1e21_V_per_m2": 2.09, "asymmetry": 0.21, "isotope": "59Co", "quadrupole_coupling_size_MHz": 21.2, "highest_NQR_line_MHz": 4.52}, "Co2": {"Vzz_1e21_V_per_m2": -2.88, "asymmetry": 0.19, "isotope": "59Co", "quadrupole_coupling_size_MHz": 29.3, "highest_NQR_line_MHz": 6.25}, "Ir1": {"Vzz_1e21_V_per_m2": 9.2, "asymmetry": 0.88, "Vzz_axis": "at 38° to its shortest bond (to Co)", "isotope": "191Ir", "quadrupole_coupling_size_MHz": 182, "highest_NQR_line_MHz": 102}, "Ir2": {"Vzz_1e21_V_per_m2": 8.59, "asymmetry": 0.94, "Vzz_axis": "at 50° to its shortest bond (to Co)", "isotope": "191Ir", "quadrupole_coupling_size_MHz": 169, "highest_NQR_line_MHz": 96.3}, "Ir3": {"Vzz_1e21_V_per_m2": 8.22, "asymmetry": 0.89, "Vzz_axis": "along a", "isotope": "191Ir", "quadrupole_coupling_size_MHz": 162, "highest_NQR_line_MHz": 91.1}}}, "structure": {"cell": {"a": 7.336, "b": 7.609, "c": 3.774}, "sites": [["Co", "2a", 0, 0, 0], ["Co", "4j", 0, 0.256, 0.5], ["Ir", "2b", 0.5, 0, 0], ["Ir", "4e", 0.25, 0.25, 0], ["Ir", "4h", 0.2423, 0, 0.5]], "relaxed_in": "r²SCAN", "starting_structure": "a calculated one from the Alexandria database"}, "ground_state": {"method": "r²SCAN", "program": "dft", "energy_above_hull_meV_per_atom": 61, "magnetic_order": "antiferromagnetic"}, "notes_on_the_results": {"notes": ["By Löwdin's projections in the DFT code, Ir1's d orbitals hold 7.89 electrons, and dxy + dx²−y² − (dxz + dyz)/2 − dz² is 0.00, with z along the axis of Vzz; Ir2's d orbitals hold 7.98 electrons, and dxy + dx²−y² − (dxz + dyz)/2 − dz² is −0.10, with z along the axis of Vzz; Ir3's d orbitals hold 7.98 electrons, and dxy + dx²−y² − (dxz + dyz)/2 − dz² is −0.06, with z along the axis of Vzz. These counts move charge from anions to cations, so they compare only between sites with like neighbours, and to about 0.03 electron. A positive imbalance makes Vzz more positive, but uneven p orbitals, which aren't counted, often outweigh it.", "The gradient at Ir1, Ir2 and Ir3 is less sure than the known error says.", "At Co1 and Co2, a coarser mesh of k-points may change the gradient by up to a quarter, or by 0.04 × 10²¹ V/m² where it is small.", "Where the asymmetry is near 1, Vzz's sign and axis say little.", "The remaining notes are on the crystal's structure and ground state.", "Another structure of this formula, one from Alexandria in space group C2/c, lies 18 meV per atom below the crystal.", "In its magnetic order, a distortion shifts atoms by up to 0.02 Å, which is averaged out in the structure that is given."]}, "run_times": {"this_property": ["r²SCAN single point with electric field gradients (16 atoms, 864 k-points, spin-polarised): 3.9 min on 16 vCPUs (Intel Xeon).", "r²SCAN single point with electric field gradients on a coarser k-mesh as a check (16 atoms, 500 k-points, spin-polarised): 3.7 min on 16 vCPUs (Intel Xeon).", "r²SCAN single point (16 atoms, 500 k-points, spin-polarised): 99 s on 16 vCPUs (AMD EPYC).", "Together these used 2.5 vCPU-hours."]}}